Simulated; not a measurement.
{"reaction": "SiEt(NMe2)3 → Si(NMe2)3 + Et", "what": "Loss of Et from tris(dimethylamino)(ethyl)silane as a radical, in the gas", "ligands": {"Et": "ethyl", "NMe2": "dimethylamido"}, "about": "Each species is calculated as one uncharged molecule in vacuum, in its lowest form found, whatever its form in a real solid, liquid or vapour. Molecules are chosen to fill series, and some have never been made.", "series": ["Loss of Et from MEt(NMe2)3 as a radical, in the gas", "Loss of X from Si(NMe2)3X as a radical, in the gas", "Loss of Et from SiEtZ3 as a radical, in the gas"], "method": {"program": "The DFT code, in Gaussian basis sets, with all electrons and scalar relativity (X2C).", "structures": "Shapes, conformers and spins were searched with the learned potential OrbMol-v2. The lowest few of each spin were then relaxed in PBE0-D3(BJ), which also gave the harmonic vibrations. That used x2c-TZVPPall on C and H, and the energies' basis on other atoms.", "energies": "Single points on those structures, each with a search for lower electronic states, in x2c-TZVPPall (quadruple zeta from K on) with added diffuse functions, and with no counterpoise correction. Open shells are unrestricted, and so is a singlet where that lowers it. Each species has the spin that is lowest in ωB97M-V, which is the main method. ωB97M(2) is a double hybrid.", "CCSD(T)": "On restricted Hartree–Fock orbitals, in x2c-TZVPPall, plus MP2's change on going to x2c-QZVPPall with added diffuse functions. Hf to Hg instead have cc-pwCVTZ-PP and cc-pwCVQZ-PP, with core potentials. The valence is correlated, with any shells just under it, and the rest is frozen. It isn't extrapolated to a complete basis.", "thermal_terms": "An ideal gas at 1 bar, of rigid rotors with PBE0-D3(BJ)'s unscaled harmonic vibrations. The entropy of modes under about 100 cm⁻¹ is damped by Grimme's formula. Only one conformer counts, so entropies and free energies of floppy molecules are rough. All the methods share these terms, and the spin–orbit shift.", "charges_and_bond_orders": "Intrinsic charges and spin populations come from the DFT code's own form of intrinsic atomic orbitals, and bond orders are Wiberg–Mayer indices in similar orbitals.", "spin_orbit_coupling": "Only degenerate radicals' first-order lowering is counted, from their PBE0 orbitals, or for a free atom from the DFT code's built-in PBE atom."}, "check_against_measurements": "On 36 measured main-group bond enthalpies (nearly all to H, halogens or alkyls, and none of them to Ga or In), ωB97M-V is off by a mean of 10 kJ/mol (3.1%), and passes the marks that were set beforehand. Its changes between like molecules are 18% off, and 40 of the 40 clear ones have the right sign. The other methods' mean errors are PBE0-D3(BJ) 4.7% on 39, r²SCAN-D4 5.4% on 39, ωB97M(2) 3.3%, CCSD(T) 3.3% on 38. Cases that the two ωB97M functionals were probably fitted to don't count for those.", "check_of_the_search": "Of 139 random reactions that were searched again, with 2.5 times the effort and other random starts, 0 of 263 species and 2 of 32 saddles came out over 4 kJ/mol lower. The largest fall in a barrier was 41 kJ/mol (13%). The reaction enthalpies moved by a mean of 0.1 kJ/mol (0.04%). That leaves out 1 whose repeat hadn't ended.", "products_less_reactants": {"enthalpy_at_298_K_kJ_per_mol": {"ωB97M-V": 378.3, "PBE0-D3(BJ)": 349.8, "r²SCAN-D4": 329.5, "ωB97M(2)": 375.3, "CCSD(T)": 369.4}, "agreement": "The 5 values agree on its sign. They span 49 kJ/mol, or 13% of ωB97M-V's.", "its_parts_kJ_per_mol": {"ωB97M-V electronic energy": 393.9, "spin–orbit shift": 0.0, "PBE0-D3(BJ) zero-point energy": -21.2, "heating to 298 K": 5.6}, "PBE0-D3(BJ)_entropy_at_298_K_J_per_mol_K": 211, "ωB97M-V_Gibbs_energy_at_1_bar_kJ_per_mol": {"298 K": 315, "500 K": 273, "700 K": 231}, "D3(BJ)_dispersion's_part_of_PBE0's_value_kJ_per_mol": 21.0}, "the_broken_bond_in_PBE0-D3(BJ)": {"ligand": "Et", "distances_Å": {"Si–C": 1.876}, "bond_order": 0.82, "relaxed_force_constant_N_per_m": 277, "ligand's_intrinsic_charge_e": -0.3, "ligand's_Bader_charge_e": -0.71, "electronic_energy_to_part_the_unrelaxed_fragments_kJ_per_mol": 411, "their_relaxation_afterwards_kJ_per_mol": {"the rest": -8, "the ligand": -38}}, "ceilings_on_the_rate": {"method": "A rough ceiling, as no path was searched: the equilibrium constant, times the rate at which the two products would rejoin if every collision of hard spheres 5 Å across did so, and at most kT/h. A barrier to rejoining, a change of spin or the need to line up makes the real rate lower, perhaps by powers of ten. It's the forward rate alone, in the high-pressure limit, so a small molecule at a reactor's pressure can be far slower, and a surface far faster. The rates aren't checked against measurements, and an error of 10 kJ/mol changes one 8-fold at 300 °C. The methods share their entropies, whose error can be tenfold too, and isn't in the spread.", "200 °C": {"log10_of_the_rate_per_s": {"ωB97M-V": -20.9, "PBE0-D3(BJ)": -17.7, "r²SCAN-D4": -15.5, "ωB97M(2)": -20.5, "CCSD(T)": -19.9}, "spread_across_methods_in_powers_of_ten": 5.4, "in_ωB97M-V": {"set_by": "the products' parting", "ΔH_kJ_per_mol": 378, "log10_of_the_prefactor_of_exp(−ΔH/RT)_per_s": 20.9}}, "300 °C": {"log10_of_the_rate_per_s": {"ωB97M-V": -13.6, "PBE0-D3(BJ)": -11.0, "r²SCAN-D4": -9.2, "ωB97M(2)": -13.4, "CCSD(T)": -12.8}, "spread_across_methods_in_powers_of_ten": 4.4, "in_ωB97M-V": {"set_by": "the products' parting", "ΔH_kJ_per_mol": 378, "log10_of_the_prefactor_of_exp(−ΔH/RT)_per_s": 20.8}}, "400 °C": {"log10_of_the_rate_per_s": {"ωB97M-V": -8.6, "PBE0-D3(BJ)": -6.4, "r²SCAN-D4": -4.8, "ωB97M(2)": -8.3, "CCSD(T)": -7.9}, "spread_across_methods_in_powers_of_ten": 3.8, "in_ωB97M-V": {"set_by": "the products' parting", "ΔH_kJ_per_mol": 377, "log10_of_the_prefactor_of_exp(−ΔH/RT)_per_s": 20.7}}}, "species": [{"species": "SiEt(NMe2)3", "name": "tris(dimethylamino)(ethyl)silane", "formula": "C8H23N3Si", "spin": "singlet", "starts_relaxed": {"by the learned potential": 32, "by DFT, until clearly higher": 2}, "in_PBE0-D3(BJ)": {"bonds_to_the_centre": [{"ligand": "Et", "count": 1, "distances_Å": {"Si–C": 1.876}, "bond_order": 0.82, "relaxed_force_constant_N_per_m": 277, "ligand's_intrinsic_charge_e": -0.3}, {"ligand": "NMe2", "count": 3, "distances_Å": {"Si–N": 1.727}, "bond_order": 0.82, "relaxed_force_constant_N_per_m": 386, "ligand's_intrinsic_charge_e": -0.37}], "angles_degrees": {"C–Si–N": [108, 114], "N–Si–N": [105, 117]}, "centre's_charge_e": {"intrinsic": 1.41, "Bader": 3.07}, "dipole_moment_D": 0.34, "highest_filled_level_eV": -5.72, "orbital_gap_eV": 5.47, "zero_point_energy_kJ_per_mol": 827.1, "entropy_at_298_K_J_per_mol_K": 554, "strongest_harmonic_infrared_bands_[cm⁻¹,km/mol]": [[1021, 402], [1326, 204], [2971, 240], [2977, 375], [3010, 334]], "atoms_Å": "Si 0.000 0.000 0.000; C -2.827 0.136 -0.222; C -1.617 -0.687 -0.658; H -3.764 -0.298 -0.578; H -2.886 0.198 0.867; H -2.774 1.160 -0.597; H -1.603 -0.792 -1.747; H -1.705 -1.706 -0.266; C 2.571 -0.975 0.189; N 1.229 -1.177 -0.297; C 1.166 -2.149 -1.356; H 3.248 -0.605 -0.595; H 2.576 -0.253 1.007; H 2.995 -1.913 0.570; H 0.140 -2.306 -1.685; H 1.556 -3.118 -1.018; H 1.759 -1.852 -2.234; C 1.303 2.427 -0.229; N 0.231 1.573 -0.677; C -0.257 1.950 -1.978; H 1.653 2.118 0.756; H 0.970 3.470 -0.154; H 2.163 2.408 -0.915; H -1.075 1.303 -2.292; H -0.635 2.980 -1.969; H 0.526 1.899 -2.749; C 0.253 -0.825 2.638; N 0.016 0.247 1.706; C -0.538 1.417 2.338; H 0.651 -1.697 2.121; H 0.976 -0.526 3.410; H -0.668 -1.126 3.158; H -0.752 2.187 1.598; H -1.473 1.189 2.870; H 0.159 1.836 3.077"}}, {"species": "Si(NMe2)3", "name": "tris(dimethylamido)silicon", "formula": "C6H18N3Si", "spin": "doublet", "⟨S²⟩_in_ωB97M-V": 0.752, "starts_relaxed": {"by the learned potential": 32, "by DFT, until clearly higher": 1}, "in_PBE0-D3(BJ)": {"bonds_to_the_centre": [{"ligand": "NMe2", "count": 3, "distances_Å": {"Si–N": 1.728}, "bond_order": 0.89, "relaxed_force_constant_N_per_m": 370, "ligand's_intrinsic_charge_e": -0.33}], "angles_degrees": {"N–Si–N": [108, 110]}, "centre's_charge_e": {"intrinsic": 1.02, "Bader": 2.32}, "centre's_intrinsic_spin_population": 0.68, "dipole_moment_D": 0.96, "highest_filled_level_eV": -4.45, "orbital_gap_eV": 3.3, "zero_point_energy_kJ_per_mol": 650.1, "entropy_at_298_K_J_per_mol_K": 510, "strongest_harmonic_infrared_bands_[cm⁻¹,km/mol]": [[1016, 439], [1243, 182], [1325, 171], [2982, 630], [3016, 274]], "atoms_Å": "Si 0.000 0.000 0.000; C -2.294 -1.256 -1.024; N -1.234 -1.208 -0.052; C -1.082 -2.426 0.703; H -3.261 -1.434 -0.537; H -2.355 -0.309 -1.560; H -2.146 -2.060 -1.758; H -0.238 -2.343 1.391; H -0.901 -3.293 0.054; H -1.980 -2.638 1.297; C 0.064 0.941 -2.590; N -0.280 1.191 -1.214; C -0.769 2.521 -0.964; H -0.813 1.019 -3.247; H 0.477 -0.064 -2.700; H 0.816 1.653 -2.955; H -0.973 2.652 0.098; H -1.700 2.715 -1.516; H -0.042 3.284 -1.272; C 1.098 1.516 2.009; N -0.021 0.727 1.562; C -1.047 0.552 2.556; H 1.855 1.578 1.225; H 1.572 1.080 2.899; H 0.791 2.539 2.265; H -0.662 0.051 3.454; H -1.862 -0.047 2.151; H -1.459 1.520 2.874"}}, {"species": "Et", "name": "ethyl radical", "formula": "C2H5", "smiles": "[CH2]C", "spin": "doublet", "⟨S²⟩_in_ωB97M-V": 0.753}], "run_times": ["search over shapes, conformers and spins, with the learned potential OrbMol-v2, 3 runs (7 to 35 atoms): 14 to 197 s each on 4 vCPUs (AMD EPYC, Intel Xeon).", "PBE0-D3(BJ) relaxations and vibrations, in the DFT code, 2 runs (28 to 35 atoms): 95 to 257 s each on 16 vCPUs (AMD EPYC, Intel Xeon).", "single points in four functionals, with PBE0's charges and bond orders, in the DFT code, 2 runs (28 to 35 atoms): 55 to 159 s each on 16 vCPUs (AMD EPYC).", "PBE0-D3(BJ) relaxations and vibrations, in the DFT code (7 atoms): 20 s on 4 vCPUs (AMD EPYC).", "single points in four functionals, with PBE0's charges and bond orders, in the DFT code (7 atoms): 19 s on 4 vCPUs (AMD EPYC).", "CCSD(T) in a triple-zeta basis, and MP2 in a quadruple-zeta one, in the DFT code, 2 runs (28 to 35 atoms): 60 to 83 s each on one H200.", "CCSD(T) in a triple-zeta basis, and MP2 in a quadruple-zeta one, in the DFT code (7 atoms): 9 s on 4 vCPUs (AMD EPYC).", "PBE0-D3(BJ) single points of the two unrelaxed fragments, in the DFT code (28 atoms): 12 s on 8 vCPUs (AMD EPYC)."]}